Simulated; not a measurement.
{"formula": "K4GeO4", "space_group": "P-1", "property": "phonon spectrum", "method": {"name": "harmonic phonons by finite displacements in r²SCAN", "program": "The DFT code for the forces and phonopy 4.13 for the interpolation, with our own scripts for the force constants and sums", "known_error": "In our tests of r²SCAN on insulators without moments, the highest optical frequency at Γ, without any longitudinal shift, was typically 1.3% from the measured one (91 crystals) and the entropy at 298 K 1.2% (62), with nine in ten within about 6 and 4%, but one soft polar mode was 30% too low."}, "notes": ["The force constants are from frozen waves at 8 distinct wavevectors, on a superlattice that is at least 12 Å across.", "The LO–TO splitting is from Born charges and ε∞ found by perturbation theory with r²SCAN.", "The optical frequencies at Γ are without the shift of the longitudinal modes.", "The sums over the modes are given whether or not the crystal survives to each temperature, and leave out anharmonicity and thermal expansion.", "An instability between the calculated wavevectors could be missed, as could a weak one to a uniform strain.", "The Debye temperature is that of a Debye spectrum with the same mean frequency, and can lie far from the usual one, which rests on the sound waves.", "The dispersion's lines are in the reciprocal axes of the conventional cell, and run from Γ up to the wave that doubles the primitive cell. A point with * is interpolated, which is least sure for the lowest branches, and can make a real mode imaginary. At ζ = 0 the longitudinal modes have their shift for that direction.", "Wavevectors q are in the reciprocal axes of the conventional cell.", "The remaining notes are on the crystal's structure and ground state.", "The gap in r²SCAN is typically 20 to 30% too narrow, by our tests."], "values": {"has_imaginary_modes": false, "highest_frequency_cm-1": 733, "optical_frequencies_at_gamma_cm-1": [61, 73, 79, 86, 89, 90, 90, 93, 105, 114, 117, 119, 121, 126, 137, 137, 145, 149, 153, 155, 158, 162, 182, 183, 189, 191, 198, 198, 202, 209, 211, 226, 234, 298, 316, 327, 336, 343, 365, 366, 371, 377, 391, 650, 653, 654, 669, 674, 693, 711, 712], "highest_longitudinal_frequency_at_gamma_cm-1": 733, "frequencies_at_zone_boundary_cm-1": {"q = (0, 1/2, 1/2)": [35, 53, 60, 63, 75, 83, 91, 95, 97, 100, 102, 104, 109, 116, 119, 124, 127, 136, 141, 145, 150, 156, 161, 165, 171, 172, 176, 178, 182, 193, 195, 204, 204, 215, 232, 239, 300, 302, 331, 335, 347, 362, 377, 379, 397, 402, 653, 653, 674, 678, 682, 707, 711, 711], "q = (0, 0, 1/2)": [36, 41, 48, 54, 68, 70, 81, 81, 94, 95, 96, 101, 104, 117, 119, 121, 128, 134, 140, 143, 153, 157, 158, 168, 170, 173, 182, 186, 198, 199, 202, 205, 214, 217, 232, 237, 307, 310, 331, 334, 360, 366, 370, 373, 388, 397, 653, 654, 664, 671, 697, 699, 712, 719], "q = (1/2, 0, 0)": [37, 68, 71, 77, 82, 84, 84, 90, 95, 99, 104, 112, 112, 114, 119, 127, 129, 133, 138, 140, 146, 150, 162, 162, 171, 176, 183, 185, 190, 195, 199, 202, 211, 213, 222, 232, 295, 304, 328, 329, 355, 362, 374, 375, 400, 413, 654, 655, 670, 673, 692, 699, 712, 715], "q = (1/2, 1/2, 1/2)": [44, 57, 66, 74, 81, 82, 85, 85, 89, 94, 107, 108, 115, 118, 122, 128, 132, 132, 133, 142, 149, 152, 154, 155, 167, 174, 177, 178, 185, 195, 200, 200, 205, 213, 228, 239, 302, 305, 319, 321, 347, 372, 374, 389, 396, 406, 651, 661, 665, 674, 682, 702, 709, 721], "q = (0, 1/2, 0)": [46, 58, 61, 63, 80, 81, 89, 92, 94, 94, 99, 107, 111, 117, 121, 121, 129, 136, 140, 143, 147, 148, 159, 162, 165, 182, 182, 185, 191, 192, 198, 200, 205, 209, 233, 237, 298, 305, 324, 328, 345, 373, 377, 381, 401, 402, 652, 661, 664, 677, 685, 703, 713, 714], "q = (1/2, 1/2, 0)": [47, 64, 67, 72, 78, 82, 83, 84, 96, 99, 102, 109, 111, 115, 121, 126, 126, 132, 133, 144, 146, 148, 158, 160, 165, 171, 181, 188, 194, 195, 196, 199, 203, 215, 228, 234, 294, 308, 322, 323, 351, 361, 372, 389, 399, 408, 652, 658, 661, 679, 682, 702, 710, 721], "q = (1/2, 0, 1/2)": [49, 58, 66, 71, 75, 82, 82, 91, 95, 101, 104, 104, 105, 109, 128, 131, 132, 135, 147, 147, 152, 155, 159, 165, 168, 174, 177, 179, 191, 197, 198, 200, 204, 219, 226, 231, 296, 300, 332, 340, 350, 358, 370, 371, 399, 414, 649, 658, 670, 674, 688, 698, 709, 719]}, "dispersion_cm-1": {"(ζ, 0, 0)": {"ζ = 0": [0, 0, 0, 61, 73, 81, 87, 89, 90, 92, 93, 105, 114, 117, 119, 121, 126, 137, 137, 149, 150, 153, 157, 162, 177, 183, 187, 189, 194, 198, 199, 202, 211, 220, 230, 234, 298, 316, 327, 336, 347, 365, 368, 371, 391, 414, 653, 654, 660, 669, 693, 701, 712, 726], "ζ = 1/4*": [29, 38, 64, 65, 79, 81, 85, 88, 93, 97, 100, 104, 107, 114, 123, 127, 129, 132, 137, 141, 146, 160, 161, 164, 174, 179, 184, 188, 192, 195, 200, 201, 211, 217, 225, 233, 297, 310, 328, 329, 350, 364, 370, 377, 395, 414, 653, 656, 662, 674, 689, 701, 711, 722], "ζ = 1/2": [37, 68, 71, 77, 82, 84, 84, 90, 95, 99, 104, 112, 112, 114, 119, 127, 129, 133, 138, 140, 146, 150, 162, 162, 171, 176, 183, 185, 190, 195, 199, 202, 211, 213, 222, 232, 295, 304, 328, 329, 355, 362, 374, 375, 400, 413, 654, 655, 670, 673, 692, 699, 712, 715]}, "(0, ζ, 0)": {"ζ = 0": [0, 0, 0, 61, 73, 81, 86, 89, 90, 93, 93, 105, 114, 117, 121, 122, 129, 137, 137, 145, 150, 153, 155, 158, 162, 183, 186, 189, 195, 198, 202, 205, 211, 219, 234, 235, 298, 317, 327, 336, 346, 365, 371, 376, 391, 407, 650, 653, 669, 674, 693, 706, 712, 715], "ζ = 1/4*": [32, 40, 54, 61, 72, 80, 85, 87, 90, 100, 101, 109, 110, 116, 122, 122, 130, 133, 139, 143, 145, 152, 157, 158, 165, 178, 182, 189, 193, 195, 197, 205, 211, 219, 231, 234, 298, 309, 325, 333, 345, 366, 378, 380, 393, 407, 651, 656, 668, 676, 688, 705, 712, 715], "ζ = 1/2": [46, 58, 61, 63, 80, 81, 89, 92, 94, 94, 99, 107, 111, 117, 121, 121, 129, 136, 140, 143, 147, 148, 159, 162, 165, 182, 182, 185, 191, 192, 198, 200, 205, 209, 233, 237, 298, 305, 324, 328, 345, 373, 377, 381, 401, 402, 652, 661, 664, 677, 685, 703, 713, 714]}, "(0, 0, ζ)": {"ζ = 0": [0, 0, 0, 61, 73, 79, 88, 89, 90, 91, 93, 105, 114, 118, 121, 123, 126, 137, 137, 145, 151, 153, 157, 162, 168, 183, 189, 191, 195, 198, 202, 204, 211, 213, 234, 234, 298, 317, 327, 339, 365, 366, 366, 371, 391, 395, 653, 653, 666, 669, 693, 702, 712, 720], "ζ = 1/4*": [20, 25, 40, 59, 67, 74, 84, 86, 90, 91, 95, 107, 116, 116, 119, 124, 129, 131, 139, 144, 146, 154, 162, 163, 171, 180, 182, 192, 197, 198, 200, 208, 210, 216, 233, 236, 301, 314, 329, 337, 361, 366, 369, 372, 389, 396, 653, 654, 665, 670, 694, 701, 712, 720], "ζ = 1/2": [36, 41, 48, 54, 68, 70, 81, 81, 94, 95, 96, 101, 104, 117, 119, 121, 128, 134, 140, 143, 153, 157, 158, 168, 170, 173, 182, 186, 198, 199, 202, 205, 214, 217, 232, 237, 307, 310, 331, 334, 360, 366, 370, 373, 388, 397, 653, 654, 664, 671, 697, 699, 712, 719]}}, "density_of_states": {"bin_width_cm-1": 40, "percent_of_modes": [1, 9, 17, 17, 14, 10, 0, 4, 6, 7, 2, 0, 0, 0, 0, 0, 7, 7, 0]}, "mean_frequency_cm-1": 259, "mean_frequency_by_element_cm-1": {"K": 136, "Ge": 283, "O": 375}, "debye_temperature_of_the_mean_frequency_K": 496, "widest_gap_cm-1": 230, "branch_groups": [{"branches": 36, "range_cm-1": [0, 244], "kinetic_energy_percent": {"K": 66, "O": 24, "Ge": 10}}, {"branches": 10, "range_cm-1": [294, 418], "kinetic_energy_percent": {"O": 86, "Ge": 12}}, {"branches": 8, "range_cm-1": [648, 733], "kinetic_energy_percent": {"O": 85, "Ge": 15}}], "zero_point_energy_meV_per_atom": 48.1, "vibrational_free_energy_meV_per_atom": {"50 K": 48, "100 K": 44, "200 K": 28, "298 K": 3, "600 K": -113, "1000 K": -325}, "vibrational_entropy_J_per_K_mol_atoms": {"50 K": 3.1, "100 K": 9.6, "200 K": 20.5, "298 K": 28.5, "600 K": 44.4, "1000 K": 56.7}, "isochoric_heat_capacity_J_per_K_mol_atoms": {"50 K": 6.1, "100 K": 12.7, "200 K": 18.6, "298 K": 21.2, "600 K": 23.8, "1000 K": 24.5}, "isochoric_specific_heat_at_298_K_J_per_g_K": 0.651, "mean_on_site_force_constant_N_per_m": {"K": 50, "Ge": 552, "O": 177}, "rms_displacement_along_one_axis_at_298_K_Å": {"K": 0.143, "Ge": 0.103, "O": 0.137}, "rms_displacement_along_one_axis_at_0_K_Å": {"K": 0.062, "Ge": 0.04, "O": 0.068}, "rms_displacement_by_axis_at_298_K_Å": {"K": {"a": 0.137, "b": 0.142, "c": 0.15}, "Ge": {"a": 0.102, "b": 0.101, "c": 0.107}, "O": {"a": 0.136, "b": 0.134, "c": 0.145}}}, "structure": {"cell": {"a": 6.319, "b": 6.419, "c": 9.308, "alpha": 72.42, "beta": 80.19, "gamma": 66.5}, "sites": [["K", "2i", 0.2175, 0.4641, 0.1254], ["K", "2i", 0.2466, 0.2701, 0.5367], ["K", "2i", 0.2504, 0.9177, 0.3474], ["K", "2i", 0.2803, 0.0023, 0.9428], ["Ge", "2i", 0.2626, 0.6579, 0.7487], ["O", "2i", 0.0435, 0.7926, 0.8767], ["O", "2i", 0.1105, 0.6693, 0.6015], ["O", "2i", 0.4337, 0.3634, 0.8398], ["O", "2i", 0.4415, 0.8268, 0.6849]], "relaxed_in": "r²SCAN", "starting_structure": "a measured one from the Crystallography Open Database"}, "ground_state": {"method": "r²SCAN", "program": "dft", "energy_above_hull_meV_per_atom": 0, "magnetic_order": "none"}, "notes_on_the_results": {"notes": ["The zone's boundary is listed only where a wave doubles the cell. The softest mode there has 45% of its kinetic energy on K, 28% on O and 27% on Ge. O moves furthest."]}, "run_times": {"this_property": ["r²SCAN single point, 55 runs (18 atoms, 32 k-points): 17 to 23 s each on 4 vCPUs (AMD EPYC), summing to 18 min.", "r²SCAN single point, 189 runs (36 atoms, 16 k-points): 7 to 25 s each on 16 vCPUs, summing to 42 min.", "r²SCAN DFPT permittivity and Born charges with their ground state (18 atoms, 32 k-points, further k-points of its own for the field's response): 26 s on 16 vCPUs (AMD EPYC).", "phonopy, phonon spectrum and thermal properties from given force constants (18 atoms): 7 s on 4 vCPUs (AMD EPYC).", "phonopy, phonon density of states from given force constants (18 atoms): 4 s on 4 vCPUs (AMD EPYC).", "phonopy, phonon dispersion from given force constants (18 atoms): 2 s on 4 vCPUs (AMD EPYC).", "Together these used 12 vCPU-hours."]}}